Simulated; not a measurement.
{"material": "amorphous Ba₀.₇Al₀.₃O₁.₁₅ on 4H-SiC", "family": "amorphous insulators on GaN and silicon carbide", "design": {"channel": "4H-SiC", "host": "Ba", "guest": "Al", "share": 0.3, "nitrogen": 0}, "what": "one periodic stack of amorphous Ba₀.₇Al₀.₃O₁.₁₅ and 4H-SiC(0001), with two interfaces", "formula": "Al12Ba28C120H24O58Si120", "method": "Quenched from the melt with the learned potential PET-MAD, and partly relaxed in r²SCAN with the channel's inner planes held. The barriers use this stack's line-up, HSE06 edges for the channel, and dielectric-dependent PBE0 edges for the vibrating glass. The channel is two mirrored halves, whose backs are capped with hydrogen and face each other across a gap.", "check_against_measurements": {"summary": "Barriers for holes were compared with 18 photoemission values from three groups, mostly of simple oxides on GaN. A change of insulator within one group's values was 0.63 eV off, against 1.03 eV for predicting no change, but among the metal oxides alone it was hardly better than predicting no change. Barriers for electrons failed the same check (1.6 eV off, no better than no change), and oxynitrides, the interface's own dipole and the other properties are unchecked.", "properties": {"barrier for holes": {"bar": "missed, with an error in a change of 0.63 eV, where 0.5 was allowed and predicting no change gives 1.03", "least_change_taken_as_resolved": "0.65 eV"}}, "failed": {"barrier for electrons": "an error in a change of 1.63 eV, against a bar of 0.50 and 1.60 for predicting no change"}}, "known_limit": "Against 12 measured cases on GaN and SiC, ten of this method's conduction edges were within about 0.8 eV, as often high as low. MgO's was about 3 eV too low, and that of an oxide of Al and Ti 1.5 eV too high. So a change in the barrier for electrons between insulators was no better than predicting none.", "caveats": ["By our own rule, a cell is partly crystallised if its cations' strongest Bragg peak is over half a perfect crystal's. Glassy ones have 0.15 to 0.4 of it, and some lie between.", "The hybrid's gaps of these glasses can miss those of real films by about 2 eV either way. Silica's is 9.9 eV against a measured 8.9 (Afanas'ev and Stesmans, 2000), and MgO's barriers on GaN are 2.3 eV for holes and 0.1 for electrons, against a measured 1.2 and 2.8 (Supardan and colleagues, 2019)."], "quench_ps": 13.8, "partly_crystallised": false, "strongest_bragg_peak_of_the_cations": 0.186, "barriers_ev": {"electrons": 0.962, "holes": 0.626}, "r2scan_gap_at_one_k_point_ev": 1.316, "largest_force_left_ev_angstrom": 0.179, "structure_from_learned_potential": {"lattice_angstrom": [[9.228, 5.328, 0.0], [-9.228, 5.328, 0.0], [0.0, 0.0, 48.47]], "sites_fractional": [["Si", 0.0007, 0.5043, 0.5688], ["Si", 0.1666, 0.8379, 0.5658], ["Si", 0.0015, 0.0054, 0.5651], ["Si", 0.1702, 0.3412, 0.5658], ["Si", 0.3349, 0.6716, 0.5659], ["Si", 0.3338, 0.1713, 0.5542], ["Si", 0.4994, 0.5048, 0.5663], ["Si", 0.6678, 0.8423, 0.5674], ["Si", 0.5026, 0.0055, 0.5647], ["Si", 0.6683, 0.3357, 0.5662], ["Si", 0.8381, 0.6762, 0.566], ["Si", 0.8359, 0.1729, 0.5649], ["C", 0.1673, 0.6712, 0.5537], ["C", 0.3343, 0.0026, 0.552], ["C", 0.1663, 0.1725, 0.5519], ["C", 0.3353, 0.5049, 0.5521], ["C", 0.5008, 0.8377, 0.5526], ["C", 0.5023, 0.3395, 0.5521], ["C", 0.6673, 0.6722, 0.5544], ["C", 0.8351, 0.0041, 0.5526], ["C", 0.668, 0.1709, 0.5518], ["C", 0.8344, 0.5052, 0.5538], ["C", 0.0029, 0.8395, 0.5518], ["C", 0.0032, 0.3393, 0.5532], ["Si", 0.1659, 0.6667, 0.5142], ["Si", 0.3334, 0.9987, 0.5123], ["Si", 0.1651, 0.1677, 0.5123], ["Si", 0.3336, 0.5014, 0.5135], ["Si", 0.5006, 0.8338, 0.5137], ["Si", 0.5019, 0.3359, 0.5125], ["Si", 0.6666, 0.6682, 0.5143], ["Si", 0.8329, 0.9999, 0.5137], ["Si", 0.6676, 0.1675, 0.5133], ["Si", 0.8342, 0.5009, 0.5143], ["Si", 0.9998, 0.8334, 0.5133], ["Si", 0.0006, 0.3352, 0.514], ["C", 0.1667, 0.5, 0.5006], ["C", 0.3333, 0.8333, 0.5006], ["C", 0.1667, 1.0, 0.5006], ["C", 0.3333, 0.3333, 0.5006], ["C", 0.5, 0.6667, 0.5006], ["C", 0.5, 0.1667, 0.5006], ["C", 0.6667, 0.5, 0.5006], ["C", 0.8333, 0.8333, 0.5006], ["C", 0.6667, 1.0, 0.5006], ["C", 0.8333, 0.3333, 0.5006], ["C", 0.0, 0.6667, 0.5006], ["C", 0.0, 0.1667, 0.5006], ["Si", 0.1667, 0.5, 0.4615], ["Si", 0.3333, 0.8333, 0.4615], ["Si", 0.1667, 1.0, 0.4615], ["Si", 0.3333, 0.3333, 0.4615], ["Si", 0.5, 0.6667, 0.4615], ["Si", 0.5, 0.1667, 0.4615], ["Si", 0.6667, 0.5, 0.4615], ["Si", 0.8333, 0.8333, 0.4615], ["Si", 0.6667, 1.0, 0.4615], ["Si", 0.8333, 0.3333, 0.4615], ["Si", 0.0, 0.6667, 0.4615], ["Si", 0.0, 0.1667, 0.4615], ["C", 0.1667, 0.6667, 0.4485], ["C", 0.3333, 0.0, 0.4485], ["C", 0.1667, 0.1667, 0.4485], ["C", 0.3333, 0.5, 0.4485], ["C", 0.5, 0.8333, 0.4485], ["C", 0.5, 0.3333, 0.4485], ["C", 0.6667, 0.6667, 0.4485], ["C", 0.8333, 0.0, 0.4485], ["C", 0.6667, 0.1667, 0.4485], ["C", 0.8333, 0.5, 0.4485], ["C", 0.0, 0.8333, 0.4485], ["C", 0.0, 0.3333, 0.4485], ["Si", 0.1667, 0.6667, 0.4095], ["Si", 0.3333, 0.0, 0.4095], ["Si", 0.1667, 0.1667, 0.4095], ["Si", 0.3333, 0.5, 0.4095], ["Si", 0.5, 0.8333, 0.4095], ["Si", 0.5, 0.3333, 0.4095], ["Si", 0.6667, 0.6667, 0.4095], ["Si", 0.8333, 0.0, 0.4095], ["Si", 0.6667, 0.1667, 0.4095], ["Si", 0.8333, 0.5, 0.4095], ["Si", 0.0, 0.8333, 0.4095], ["Si", 0.0, 0.3333, 0.4095], ["C", 1.0, 0.5, 0.3967], ["C", 0.1667, 0.8333, 0.3967], ["C", 0.0, 0.0, 0.3967], ["C", 0.1667, 0.3333, 0.3967], ["C", 0.3333, 0.6667, 0.3967], ["C", 0.3333, 0.1667, 0.3967], ["C", 0.5, 0.5, 0.3967], ["C", 0.6667, 0.8333, 0.3967], ["C", 0.5, 1.0, 0.3967], ["C", 0.6667, 0.3333, 0.3967], ["C", 0.8333, 0.6667, 0.3967], ["C", 0.8333, 0.1667, 0.3967], ["Si", 1.0, 0.5, 0.3576], ["Si", 0.1667, 0.8333, 0.3576], ["Si", 0.0, 0.0, 0.3576], ["Si", 0.1667, 0.3333, 0.3576], ["Si", 0.3333, 0.6667, 0.3576], ["Si", 0.3333, 0.1667, 0.3576], ["Si", 0.5, 0.5, 0.3576], ["Si", 0.6667, 0.8333, 0.3576], ["Si", 0.5, 1.0, 0.3576], ["Si", 0.6667, 0.3333, 0.3576], ["Si", 0.8333, 0.6667, 0.3576], ["Si", 0.8333, 0.1667, 0.3576], ["C", 0.1667, 0.6667, 0.3446], ["C", 0.3333, 0.0, 0.3446], ["C", 0.1667, 0.1667, 0.3446], ["C", 0.3333, 0.5, 0.3446], ["C", 0.5, 0.8333, 0.3446], ["C", 0.5, 0.3333, 0.3446], ["C", 0.6667, 0.6667, 0.3446], ["C", 0.8333, 0.0, 0.3446], ["C", 0.6667, 0.1667, 0.3446], ["C", 0.8333, 0.5, 0.3446], ["C", 0.0, 0.8333, 0.3446], ["C", 0.0, 0.3333, 0.3446], ["H", 0.1667, 0.6667, 0.3225], ["H", 0.3333, 0.0, 0.3225], ["H", 0.1667, 0.1667, 0.3225], ["H", 0.3333, 0.5, 0.3225], ["H", 0.5, 0.8333, 0.3225], ["H", 0.5, 0.3333, 0.3225], ["H", 0.6667, 0.6667, 0.3225], ["H", 0.8333, 0.0, 0.3225], ["H", 0.6667, 0.1667, 0.3225], ["H", 0.8333, 0.5, 0.3225], ["H", 0.0, 0.8333, 0.3225], ["H", 0.0, 0.3333, 0.3225], ["Si", 0.9975, 0.5054, 0.9981], ["Si", 0.1619, 0.8293, 0.0076], ["Si", 0.9998, 0.9972, 0.9964], ["Si", 0.1643, 0.3359, 0.997], ["Si", 0.3307, 0.6659, 0.9999], ["Si", 0.3304, 0.1691, 0.007], ["Si", 0.4965, 0.501, 0.9999], ["Si", 0.6609, 0.8312, 0.0002], ["Si", 0.4991, 0.9975, 0.9999], ["Si", 0.6665, 0.3322, 0.9994], ["Si", 0.828, 0.6634, 0.9993], ["Si", 0.8316, 0.1655, 0.9964], ["C", 0.1662, 0.666, 0.0139], ["C", 0.331, 0.0001, 0.0125], ["C", 0.1623, 0.1662, 0.0119], ["C", 0.3304, 0.4993, 0.0124], ["C", 0.4961, 0.8326, 0.014], ["C", 0.4994, 0.3336, 0.0132], ["C", 0.6642, 0.666, 0.0132], ["C", 0.8338, 0.999, 0.0111], ["C", 0.6644, 0.1652, 0.0119], ["C", 0.8298, 0.4993, 0.0129], ["C", 0.9959, 0.8309, 0.0123], ["C", 0.9976, 0.3351, 0.011], ["Si", 0.1663, 0.6654, 0.0529], ["Si", 0.3338, 0.0001, 0.0532], ["Si", 0.1648, 0.1671, 0.052], ["Si", 0.3328, 0.5001, 0.0515], ["Si", 0.5001, 0.8332, 0.0522], ["Si", 0.5006, 0.3342, 0.0527], ["Si", 0.6661, 0.6666, 0.0519], ["Si", 0.8337, 0.0004, 0.0507], ["Si", 0.6677, 0.1666, 0.0513], ["Si", 0.8326, 0.4993, 0.0517], ["Si", 0.9979, 0.8325, 0.0524], ["Si", 0.9991, 0.3335, 0.0505], ["C", 0.1667, 0.5, 0.0648], ["C", 0.3333, 0.8333, 0.0648], ["C", 0.1667, 1.0, 0.0648], ["C", 0.3333, 0.3333, 0.0648], ["C", 0.5, 0.6667, 0.0648], ["C", 0.5, 0.1667, 0.0648], ["C", 0.6667, 0.5, 0.0648], ["C", 0.8333, 0.8333, 0.0648], ["C", 0.6667, 1.0, 0.0648], ["C", 0.8333, 0.3333, 0.0648], ["C", 0.0, 0.6667, 0.0648], ["C", 0.0, 0.1667, 0.0648], ["Si", 0.1667, 0.5, 0.1039], ["Si", 0.3333, 0.8333, 0.1039], ["Si", 0.1667, 1.0, 0.1039], ["Si", 0.3333, 0.3333, 0.1039], ["Si", 0.5, 0.6667, 0.1039], ["Si", 0.5, 0.1667, 0.1039], ["Si", 0.6667, 0.5, 0.1039], ["Si", 0.8333, 0.8333, 0.1039], ["Si", 0.6667, 1.0, 0.1039], ["Si", 0.8333, 0.3333, 0.1039], ["Si", 0.0, 0.6667, 0.1039], ["Si", 0.0, 0.1667, 0.1039], ["C", 0.1667, 0.6667, 0.1169], ["C", 0.3333, 0.0, 0.1169], ["C", 0.1667, 0.1667, 0.1169], ["C", 0.3333, 0.5, 0.1169], ["C", 0.5, 0.8333, 0.1169], ["C", 0.5, 0.3333, 0.1169], ["C", 0.6667, 0.6667, 0.1169], ["C", 0.8333, 0.0, 0.1169], ["C", 0.6667, 0.1667, 0.1169], ["C", 0.8333, 0.5, 0.1169], ["C", 0.0, 0.8333, 0.1169], ["C", 0.0, 0.3333, 0.1169], ["Si", 0.1667, 0.6667, 0.1559], ["Si", 0.3333, 0.0, 0.1559], ["Si", 0.1667, 0.1667, 0.1559], ["Si", 0.3333, 0.5, 0.1559], ["Si", 0.5, 0.8333, 0.1559], ["Si", 0.5, 0.3333, 0.1559], ["Si", 0.6667, 0.6667, 0.1559], ["Si", 0.8333, 0.0, 0.1559], ["Si", 0.6667, 0.1667, 0.1559], ["Si", 0.8333, 0.5, 0.1559], ["Si", 0.0, 0.8333, 0.1559], ["Si", 0.0, 0.3333, 0.1559], ["C", 1.0, 0.5, 0.1687], ["C", 0.1667, 0.8333, 0.1687], ["C", 0.0, 0.0, 0.1687], ["C", 0.1667, 0.3333, 0.1687], ["C", 0.3333, 0.6667, 0.1687], ["C", 0.3333, 0.1667, 0.1687], ["C", 0.5, 0.5, 0.1687], ["C", 0.6667, 0.8333, 0.1687], ["C", 0.5, 1.0, 0.1687], ["C", 0.6667, 0.3333, 0.1687], ["C", 0.8333, 0.6667, 0.1687], ["C", 0.8333, 0.1667, 0.1687], ["Si", 1.0, 0.5, 0.2078], ["Si", 0.1667, 0.8333, 0.2078], ["Si", 0.0, 0.0, 0.2078], ["Si", 0.1667, 0.3333, 0.2078], ["Si", 0.3333, 0.6667, 0.2078], ["Si", 0.3333, 0.1667, 0.2078], ["Si", 0.5, 0.5, 0.2078], ["Si", 0.6667, 0.8333, 0.2078], ["Si", 0.5, 1.0, 0.2078], ["Si", 0.6667, 0.3333, 0.2078], ["Si", 0.8333, 0.6667, 0.2078], ["Si", 0.8333, 0.1667, 0.2078], ["C", 0.1667, 0.6667, 0.2208], ["C", 0.3333, 0.0, 0.2208], ["C", 0.1667, 0.1667, 0.2208], ["C", 0.3333, 0.5, 0.2208], ["C", 0.5, 0.8333, 0.2208], ["C", 0.5, 0.3333, 0.2208], ["C", 0.6667, 0.6667, 0.2208], ["C", 0.8333, 0.0, 0.2208], ["C", 0.6667, 0.1667, 0.2208], ["C", 0.8333, 0.5, 0.2208], ["C", 0.0, 0.8333, 0.2208], ["C", 0.0, 0.3333, 0.2208], ["H", 0.1667, 0.6667, 0.2429], ["H", 0.3333, 0.0, 0.2429], ["H", 0.1667, 0.1667, 0.2429], ["H", 0.3333, 0.5, 0.2429], ["H", 0.5, 0.8333, 0.2429], ["H", 0.5, 0.3333, 0.2429], ["H", 0.6667, 0.6667, 0.2429], ["H", 0.8333, 0.0, 0.2429], ["H", 0.6667, 0.1667, 0.2429], ["H", 0.8333, 0.5, 0.2429], ["H", 0.0, 0.8333, 0.2429], ["H", 0.0, 0.3333, 0.2429], ["Ba", 0.9724, 0.7215, 0.8453], ["O", 0.3788, 0.7478, 0.7477], ["O", 0.6143, 0.7727, 0.709], ["O", 0.7407, 0.6405, 0.7743], ["Ba", 0.7096, 0.382, 0.7569], ["O", 0.0384, 0.4143, 0.7709], ["Ba", 0.0794, 0.7944, 0.9254], ["O", 0.4033, 0.8751, 0.6957], ["O", 0.01, 0.5437, 0.9662], ["Ba", 0.4442, 0.8553, 0.8666], ["O", 0.6304, 0.4818, 0.9175], ["Ba", 0.7633, 0.8837, 0.6627], ["O", 0.6452, 0.3262, 0.5988], ["O", 0.334, 0.4221, 0.7295], ["O", 0.4205, 0.728, 0.8175], ["O", 0.2165, 0.8796, 0.868], ["Ba", 0.4901, 0.4876, 0.687], ["Al", 0.3359, 0.5078, 0.6149], ["O", 0.4304, 0.2406, 0.6609], ["Al", 0.514, 0.8528, 0.7215], ["O", 0.6585, 0.3433, 0.9658], ["O", 0.8454, 0.8681, 0.8235], ["O", 0.5026, 0.122, 0.8627], ["O", 0.3916, 0.3156, 0.7793], ["Al", 0.8634, 0.8077, 0.7906], ["Ba", 0.9705, 0.0634, 0.8645], ["O", 0.4577, 0.2325, 0.7261], ["O", 0.8531, 0.9422, 0.7693], ["Ba", 0.8291, 0.3283, 0.8632], ["Ba", 0.3279, 0.3413, 0.9222], ["Ba", 0.9961, 0.3019, 0.6423], ["O", 0.2639, 0.1699, 0.848], ["O", 0.5068, 0.4927, 0.9667], ["O", 0.8053, 0.1254, 0.8929], ["O", 0.0061, 0.5321, 0.6673], ["O", 0.0283, 0.874, 0.6494], ["Ba", 0.9979, 0.3725, 0.9292], ["Al", 0.9162, 0.5493, 0.6969], ["O", 0.8235, 0.1676, 0.5982], ["Ba", 0.8604, 0.7889, 0.7277], ["O", 0.3375, 0.6594, 0.5994], ["Al", 0.6628, 0.0266, 0.6133], ["Ba", 0.3817, 0.1876, 0.616], ["O", 0.4818, 0.4916, 0.6001], ["O", 0.3146, 0.1072, 0.907], ["Ba", 0.4802, 0.5988, 0.7734], ["Ba", 0.6866, 0.9867, 0.7997], ["O", 0.5038, 0.8583, 0.9174], ["Ba", 0.1262, 0.1099, 0.7956], ["Al", 0.3365, 0.2717, 0.744], ["O", 0.1688, 0.8582, 0.5995], ["Ba", 0.2856, 0.9369, 0.7377], ["O", 0.7658, 0.5706, 0.6885], ["Al", 0.4784, 0.8222, 0.9517], ["Al", 0.9497, 0.352, 0.8031], ["Ba", 0.5757, 0.1472, 0.9218], ["Ba", 0.5354, 0.3167, 0.8276], ["Al", 0.0171, 0.8634, 0.6144], ["O", 0.1641, 0.1104, 0.7401], ["Ba", 0.2486, 0.7405, 0.649], ["O", 0.0133, 0.984, 0.9639], ["O", 0.3286, 0.6753, 0.9666], ["O", 0.8214, 0.16, 0.9634], ["O", 0.8575, 0.3827, 0.7149], ["O", 0.9134, 0.5388, 0.8997], ["O", 0.9791, 0.2212, 0.8208], ["O", 0.6299, 0.8195, 0.9671], ["Ba", 0.1929, 0.6931, 0.7923], ["O", 0.7092, 0.5063, 0.8598], ["O", 0.3059, 0.5073, 0.6496], ["Ba", 0.1658, 0.5274, 0.7224], ["O", 0.6847, 0.0588, 0.6478], ["O", 0.5026, 0.0101, 0.5985], ["O", 0.8612, 0.7088, 0.5995], ["O", 0.0423, 0.8313, 0.7896], ["Ba", 0.601, 0.1649, 0.6892], ["Ba", 0.9038, 0.1587, 0.7338], ["O", 0.8655, 0.7717, 0.8951], ["O", 0.1879, 0.3465, 0.5995], ["O", 0.1709, 0.3332, 0.9643], ["O", 0.48, 0.9786, 0.9666], ["O", 0.0205, 0.0136, 0.5985], ["O", 0.6256, 0.0291, 0.7358], ["O", 0.9975, 0.5022, 0.6018], ["O", 0.1587, 0.3699, 0.888], ["Al", 0.6641, 0.5023, 0.9522], ["O", 0.0317, 0.5035, 0.8263], ["Ba", 0.2384, 0.4371, 0.8434], ["Ba", 0.7996, 0.51, 0.6349], ["Ba", 0.175, 0.0854, 0.6847], ["O", 0.7569, 0.2738, 0.8017], ["O", 0.9597, 0.1106, 0.684], ["Ba", 0.8065, 0.9401, 0.9284], ["Al", 0.7699, 0.5766, 0.8933], ["Al", 0.3165, 0.0716, 0.8714], ["O", 0.6671, 0.8686, 0.6008], ["O", 0.8151, 0.6583, 0.9657], ["O", 0.0433, 0.7004, 0.7175]]}, "structure_after_r2scan": {"lattice_angstrom": [[9.228, 5.328, 0.0], [-9.228, 5.328, 0.0], [0.0, 0.0, 48.47]], "sites_fractional": [["Si", 0.0018, 0.5016, 0.5685], ["Si", 0.1678, 0.8348, 0.5657], ["Si", 0.0012, 0.0009, 0.5657], ["Si", 0.1701, 0.3375, 0.5656], ["Si", 0.3353, 0.6677, 0.5662], ["Si", 0.3342, 0.1688, 0.5559], ["Si", 0.5002, 0.5015, 0.5661], ["Si", 0.6682, 0.8381, 0.5671], ["Si", 0.504, 0.0025, 0.565], ["Si", 0.6681, 0.3328, 0.5663], ["Si", 0.837, 0.6712, 0.5658], ["Si", 0.836, 0.1699, 0.565], ["C", 0.1686, 0.6688, 0.5536], ["C", 0.3354, 0.0007, 0.5521], ["C", 0.166, 0.1685, 0.5521], ["C", 0.3355, 0.502, 0.5521], ["C", 0.5008, 0.8344, 0.5527], ["C", 0.5024, 0.3366, 0.5519], ["C", 0.6677, 0.6691, 0.554], ["C", 0.836, 0.0016, 0.5527], ["C", 0.6686, 0.1685, 0.5518], ["C", 0.8346, 0.5019, 0.5537], ["C", 0.0028, 0.8361, 0.552], ["C", 0.0031, 0.3362, 0.5532], ["Si", 0.1662, 0.6663, 0.5143], ["Si", 0.3337, 0.9987, 0.5125], ["Si", 0.1651, 0.1669, 0.5125], ["Si", 0.3336, 0.5009, 0.5136], ["Si", 0.5005, 0.8333, 0.5139], ["Si", 0.5015, 0.3351, 0.5126], ["Si", 0.6666, 0.6675, 0.5143], ["Si", 0.8333, 0.9995, 0.5139], ["Si", 0.6676, 0.1671, 0.5135], ["Si", 0.8342, 0.5002, 0.5144], ["Si", 0.9998, 0.833, 0.5135], ["Si", 0.0006, 0.3346, 0.5141], ["C", 0.1667, 0.5, 0.5006], ["C", 0.3333, 0.8333, 0.5006], ["C", 0.1667, 1.0, 0.5006], ["C", 0.3333, 0.3333, 0.5006], ["C", 0.5, 0.6667, 0.5006], ["C", 0.5, 0.1667, 0.5006], ["C", 0.6667, 0.5, 0.5006], ["C", 0.8333, 0.8333, 0.5006], ["C", 0.6667, 1.0, 0.5006], ["C", 0.8333, 0.3333, 0.5006], ["C", 0.0, 0.6667, 0.5006], ["C", 0.0, 0.1667, 0.5006], ["Si", 0.1667, 0.5, 0.4615], ["Si", 0.3333, 0.8333, 0.4615], ["Si", 0.1667, 1.0, 0.4615], ["Si", 0.3333, 0.3333, 0.4615], ["Si", 0.5, 0.6667, 0.4615], ["Si", 0.5, 0.1667, 0.4615], ["Si", 0.6667, 0.5, 0.4615], ["Si", 0.8333, 0.8333, 0.4615], ["Si", 0.6667, 1.0, 0.4615], ["Si", 0.8333, 0.3333, 0.4615], ["Si", 0.0, 0.6667, 0.4615], ["Si", 0.0, 0.1667, 0.4615], ["C", 0.1667, 0.6667, 0.4485], ["C", 0.3333, 0.0, 0.4485], ["C", 0.1667, 0.1667, 0.4485], ["C", 0.3333, 0.5, 0.4485], ["C", 0.5, 0.8333, 0.4485], ["C", 0.5, 0.3333, 0.4485], ["C", 0.6667, 0.6667, 0.4485], ["C", 0.8333, 0.0, 0.4485], ["C", 0.6667, 0.1667, 0.4485], ["C", 0.8333, 0.5, 0.4485], ["C", 0.0, 0.8333, 0.4485], ["C", 0.0, 0.3333, 0.4485], ["Si", 0.1667, 0.6667, 0.4095], ["Si", 0.3333, 0.0, 0.4095], ["Si", 0.1667, 0.1667, 0.4095], ["Si", 0.3333, 0.5, 0.4095], ["Si", 0.5, 0.8333, 0.4095], ["Si", 0.5, 0.3333, 0.4095], ["Si", 0.6667, 0.6667, 0.4095], ["Si", 0.8333, 0.0, 0.4095], ["Si", 0.6667, 0.1667, 0.4095], ["Si", 0.8333, 0.5, 0.4095], ["Si", 0.0, 0.8333, 0.4095], ["Si", 0.0, 0.3333, 0.4095], ["C", 1.0, 0.5, 0.3967], ["C", 0.1667, 0.8333, 0.3967], ["C", 0.0, 0.0, 0.3967], ["C", 0.1667, 0.3333, 0.3967], ["C", 0.3333, 0.6667, 0.3967], ["C", 0.3333, 0.1667, 0.3967], ["C", 0.5, 0.5, 0.3967], ["C", 0.6667, 0.8333, 0.3967], ["C", 0.5, 1.0, 0.3967], ["C", 0.6667, 0.3333, 0.3967], ["C", 0.8333, 0.6667, 0.3967], ["C", 0.8333, 0.1667, 0.3967], ["Si", 1.0, 0.5, 0.3576], ["Si", 0.1667, 0.8333, 0.3576], ["Si", 0.0, 0.0, 0.3576], ["Si", 0.1667, 0.3333, 0.3576], ["Si", 0.3333, 0.6667, 0.3576], ["Si", 0.3333, 0.1667, 0.3576], ["Si", 0.5, 0.5, 0.3576], ["Si", 0.6667, 0.8333, 0.3576], ["Si", 0.5, 1.0, 0.3576], ["Si", 0.6667, 0.3333, 0.3576], ["Si", 0.8333, 0.6667, 0.3576], ["Si", 0.8333, 0.1667, 0.3576], ["C", 0.1667, 0.6667, 0.3446], ["C", 0.3333, 0.0, 0.3446], ["C", 0.1667, 0.1667, 0.3446], ["C", 0.3333, 0.5, 0.3446], ["C", 0.5, 0.8333, 0.3446], ["C", 0.5, 0.3333, 0.3446], ["C", 0.6667, 0.6667, 0.3446], ["C", 0.8333, 0.0, 0.3446], ["C", 0.6667, 0.1667, 0.3446], ["C", 0.8333, 0.5, 0.3446], ["C", 0.0, 0.8333, 0.3446], ["C", 0.0, 0.3333, 0.3446], ["H", 0.1667, 0.6667, 0.3225], ["H", 0.3333, 0.0, 0.3225], ["H", 0.1667, 0.1667, 0.3225], ["H", 0.3333, 0.5, 0.3225], ["H", 0.5, 0.8333, 0.3225], ["H", 0.5, 0.3333, 0.3225], ["H", 0.6667, 0.6667, 0.3225], ["H", 0.8333, 0.0, 0.3225], ["H", 0.6667, 0.1667, 0.3225], ["H", 0.8333, 0.5, 0.3225], ["H", 0.0, 0.8333, 0.3225], ["H", 0.0, 0.3333, 0.3225], ["Si", 0.9971, 0.5016, 0.9976], ["Si", 0.1619, 0.8281, 0.0073], ["Si", 0.0003, 0.9963, 0.9971], ["Si", 0.166, 0.3336, 0.9975], ["Si", 0.3311, 0.665, 0.9998], ["Si", 0.33, 0.1678, 0.0073], ["Si", 0.4971, 0.4998, 0.9997], ["Si", 0.6617, 0.8302, 0.0006], ["Si", 0.5001, 0.9966, 1.0], ["Si", 0.666, 0.3293, 0.9997], ["Si", 0.8274, 0.6608, 0.9991], ["Si", 0.8316, 0.1632, 0.9963], ["C", 0.1654, 0.6643, 0.0135], ["C", 0.3314, 0.999, 0.0127], ["C", 0.1624, 0.1646, 0.0126], ["C", 0.3314, 0.4989, 0.0124], ["C", 0.4964, 0.8316, 0.0141], ["C", 0.499, 0.3321, 0.0134], ["C", 0.6646, 0.6648, 0.0132], ["C", 0.8338, 0.9977, 0.0115], ["C", 0.6649, 0.1637, 0.0121], ["C", 0.8302, 0.4974, 0.0128], ["C", 0.9955, 0.8287, 0.0125], ["C", 0.9982, 0.3329, 0.011], ["Si", 0.166, 0.6651, 0.0525], ["Si", 0.3338, 0.9998, 0.0533], ["Si", 0.1649, 0.1669, 0.0521], ["Si", 0.3332, 0.5003, 0.0513], ["Si", 0.5002, 0.833, 0.0521], ["Si", 0.5003, 0.3341, 0.0526], ["Si", 0.666, 0.6662, 0.0517], ["Si", 0.8338, 0.0002, 0.0507], ["Si", 0.6678, 0.1662, 0.0512], ["Si", 0.8327, 0.4988, 0.0513], ["Si", 0.9976, 0.8317, 0.0522], ["Si", 0.9991, 0.3332, 0.0503], ["C", 0.1667, 0.5, 0.0648], ["C", 0.3333, 0.8333, 0.0648], ["C", 0.1667, 1.0, 0.0648], ["C", 0.3333, 0.3333, 0.0648], ["C", 0.5, 0.6667, 0.0648], ["C", 0.5, 0.1667, 0.0648], ["C", 0.6667, 0.5, 0.0648], ["C", 0.8333, 0.8333, 0.0648], ["C", 0.6667, 1.0, 0.0648], ["C", 0.8333, 0.3333, 0.0648], ["C", 0.0, 0.6667, 0.0648], ["C", 0.0, 0.1667, 0.0648], ["Si", 0.1667, 0.5, 0.1039], ["Si", 0.3333, 0.8333, 0.1039], ["Si", 0.1667, 1.0, 0.1039], ["Si", 0.3333, 0.3333, 0.1039], ["Si", 0.5, 0.6667, 0.1039], ["Si", 0.5, 0.1667, 0.1039], ["Si", 0.6667, 0.5, 0.1039], ["Si", 0.8333, 0.8333, 0.1039], ["Si", 0.6667, 1.0, 0.1039], ["Si", 0.8333, 0.3333, 0.1039], ["Si", 0.0, 0.6667, 0.1039], ["Si", 0.0, 0.1667, 0.1039], ["C", 0.1667, 0.6667, 0.1169], ["C", 0.3333, 0.0, 0.1169], ["C", 0.1667, 0.1667, 0.1169], ["C", 0.3333, 0.5, 0.1169], ["C", 0.5, 0.8333, 0.1169], ["C", 0.5, 0.3333, 0.1169], ["C", 0.6667, 0.6667, 0.1169], ["C", 0.8333, 0.0, 0.1169], ["C", 0.6667, 0.1667, 0.1169], ["C", 0.8333, 0.5, 0.1169], ["C", 0.0, 0.8333, 0.1169], ["C", 0.0, 0.3333, 0.1169], ["Si", 0.1667, 0.6667, 0.1559], ["Si", 0.3333, 0.0, 0.1559], ["Si", 0.1667, 0.1667, 0.1559], ["Si", 0.3333, 0.5, 0.1559], ["Si", 0.5, 0.8333, 0.1559], ["Si", 0.5, 0.3333, 0.1559], ["Si", 0.6667, 0.6667, 0.1559], ["Si", 0.8333, 0.0, 0.1559], ["Si", 0.6667, 0.1667, 0.1559], ["Si", 0.8333, 0.5, 0.1559], ["Si", 0.0, 0.8333, 0.1559], ["Si", 0.0, 0.3333, 0.1559], ["C", 1.0, 0.5, 0.1687], ["C", 0.1667, 0.8333, 0.1687], ["C", 0.0, 0.0, 0.1687], ["C", 0.1667, 0.3333, 0.1687], ["C", 0.3333, 0.6667, 0.1687], ["C", 0.3333, 0.1667, 0.1687], ["C", 0.5, 0.5, 0.1687], ["C", 0.6667, 0.8333, 0.1687], ["C", 0.5, 1.0, 0.1687], ["C", 0.6667, 0.3333, 0.1687], ["C", 0.8333, 0.6667, 0.1687], ["C", 0.8333, 0.1667, 0.1687], ["Si", 1.0, 0.5, 0.2078], ["Si", 0.1667, 0.8333, 0.2078], ["Si", 0.0, 0.0, 0.2078], ["Si", 0.1667, 0.3333, 0.2078], ["Si", 0.3333, 0.6667, 0.2078], ["Si", 0.3333, 0.1667, 0.2078], ["Si", 0.5, 0.5, 0.2078], ["Si", 0.6667, 0.8333, 0.2078], ["Si", 0.5, 1.0, 0.2078], ["Si", 0.6667, 0.3333, 0.2078], ["Si", 0.8333, 0.6667, 0.2078], ["Si", 0.8333, 0.1667, 0.2078], ["C", 0.1667, 0.6667, 0.2208], ["C", 0.3333, 0.0, 0.2208], ["C", 0.1667, 0.1667, 0.2208], ["C", 0.3333, 0.5, 0.2208], ["C", 0.5, 0.8333, 0.2208], ["C", 0.5, 0.3333, 0.2208], ["C", 0.6667, 0.6667, 0.2208], ["C", 0.8333, 0.0, 0.2208], ["C", 0.6667, 0.1667, 0.2208], ["C", 0.8333, 0.5, 0.2208], ["C", 0.0, 0.8333, 0.2208], ["C", 0.0, 0.3333, 0.2208], ["H", 0.1667, 0.6667, 0.2429], ["H", 0.3333, 0.0, 0.2429], ["H", 0.1667, 0.1667, 0.2429], ["H", 0.3333, 0.5, 0.2429], ["H", 0.5, 0.8333, 0.2429], ["H", 0.5, 0.3333, 0.2429], ["H", 0.6667, 0.6667, 0.2429], ["H", 0.8333, 0.0, 0.2429], ["H", 0.6667, 0.1667, 0.2429], ["H", 0.8333, 0.5, 0.2429], ["H", 0.0, 0.8333, 0.2429], ["H", 0.0, 0.3333, 0.2429], ["Ba", 0.9743, 0.664, 0.8443], ["O", 0.387, 0.6947, 0.746], ["O", 0.6251, 0.7361, 0.7063], ["O", 0.7502, 0.5859, 0.7727], ["Ba", 0.7186, 0.3294, 0.7572], ["O", 0.0363, 0.3499, 0.7709], ["Ba", 0.0805, 0.7589, 0.9237], ["O", 0.4093, 0.837, 0.6953], ["O", 0.0105, 0.5338, 0.9655], ["Ba", 0.4157, 0.7859, 0.8691], ["O", 0.6284, 0.4623, 0.9173], ["Ba", 0.7661, 0.8594, 0.6603], ["O", 0.6446, 0.3229, 0.5989], ["O", 0.3487, 0.3754, 0.7292], ["O", 0.4147, 0.6716, 0.8176], ["O", 0.2028, 0.8353, 0.8719], ["Ba", 0.4977, 0.4573, 0.6863], ["Al", 0.338, 0.4989, 0.6145], ["O", 0.4233, 0.2041, 0.6621], ["Al", 0.5206, 0.8093, 0.7203], ["O", 0.6551, 0.3363, 0.9662], ["O", 0.845, 0.8041, 0.8226], ["O", 0.4968, 0.0669, 0.8649], ["O", 0.3931, 0.2664, 0.7802], ["Al", 0.8707, 0.7518, 0.7895], ["Ba", 0.971, 0.9922, 0.8631], ["O", 0.4658, 0.1786, 0.7287], ["O", 0.8571, 0.8862, 0.769], ["Ba", 0.8322, 0.2784, 0.8628], ["Ba", 0.3313, 0.3166, 0.9228], ["Ba", 0.0002, 0.2704, 0.643], ["O", 0.2617, 0.1226, 0.8494], ["O", 0.5094, 0.4895, 0.9666], ["O", 0.8585, 0.1095, 0.8938], ["O", 0.0097, 0.493, 0.6668], ["O", 0.0139, 0.8352, 0.649], ["Ba", 0.0137, 0.3582, 0.9289], ["Al", 0.9214, 0.4986, 0.6974], ["O", 0.8233, 0.1619, 0.5984], ["Ba", 0.8626, 0.7392, 0.7261], ["O", 0.3385, 0.6517, 0.5998], ["Al", 0.6654, 0.0175, 0.6133], ["Ba", 0.3844, 0.1764, 0.6166], ["O", 0.4845, 0.4865, 0.5998], ["O", 0.3152, 0.076, 0.9084], ["Ba", 0.4901, 0.5498, 0.7737], ["Ba", 0.6934, 0.9306, 0.801], ["O", 0.5165, 0.858, 0.9179], ["Ba", 0.127, 0.0588, 0.7951], ["Al", 0.3449, 0.2234, 0.7445], ["O", 0.1711, 0.8545, 0.5994], ["Ba", 0.2925, 0.8884, 0.7384], ["O", 0.7661, 0.5131, 0.6902], ["Al", 0.483, 0.8221, 0.952], ["Al", 0.9487, 0.2916, 0.8033], ["Ba", 0.585, 0.1374, 0.9209], ["Ba", 0.5359, 0.2605, 0.8275], ["Al", 0.0149, 0.8487, 0.6139], ["O", 0.1713, 0.0638, 0.7402], ["Ba", 0.2464, 0.7125, 0.6501], ["O", 0.0169, 0.9836, 0.9648], ["O", 0.3303, 0.6765, 0.9665], ["O", 0.8209, 0.1548, 0.9634], ["O", 0.8695, 0.3322, 0.7146], ["O", 0.9052, 0.4947, 0.9001], ["O", 0.973, 0.1591, 0.8214], ["O", 0.632, 0.8181, 0.9677], ["Ba", 0.1917, 0.6309, 0.7902], ["O", 0.7079, 0.4569, 0.8595], ["O", 0.315, 0.4932, 0.6495], ["Ba", 0.1734, 0.4739, 0.7215], ["O", 0.6948, 0.0438, 0.6478], ["O", 0.5065, 0.0061, 0.5988], ["O", 0.8575, 0.6978, 0.5993], ["O", 0.0515, 0.7799, 0.79], ["Ba", 0.6063, 0.1327, 0.69], ["Ba", 0.9037, 0.1079, 0.7341], ["O", 0.8645, 0.7334, 0.8937], ["O", 0.1889, 0.3396, 0.5992], ["O", 0.1782, 0.3263, 0.965], ["O", 0.4802, 0.9768, 0.9668], ["O", 0.0181, 0.0027, 0.5994], ["O", 0.629, 0.9822, 0.7358], ["O", 0.0025, 0.4999, 0.6015], ["O", 0.2163, 0.4095, 0.8901], ["Al", 0.6639, 0.4942, 0.9518], ["O", 0.0319, 0.4463, 0.8257], ["Ba", 0.2441, 0.3892, 0.8432], ["Ba", 0.8142, 0.4994, 0.6349], ["Ba", 0.1763, 0.0419, 0.6859], ["O", 0.756, 0.216, 0.8026], ["O", 0.9708, 0.0805, 0.6831], ["Ba", 0.812, 0.9147, 0.9288], ["Al", 0.7673, 0.5382, 0.8923], ["Al", 0.3148, 0.0284, 0.8734], ["O", 0.6681, 0.8606, 0.6005], ["O", 0.8137, 0.6524, 0.9654], ["O", 0.0493, 0.6494, 0.7177]]}, "definitions": "The barrier for holes is the channel's valence edge less the insulator's, and that for electrons is the insulator's conduction edge less the channel's. By our own rule, the glass's valence edge passes over one filled level for every 20 anions, which in oxides usually puts it 0.2 to 0.7 eV under the highest, and with nitrogen can put it further. Its conduction edge passes over up to as many empty levels that are spread over fewer than ten atoms.", "run_times": ["r²SCAN and HSE06 on the channel's crystal (8 atoms): 8 s on 16 vCPUs (Intel Xeon).", "melt, quench and vibrations of the glass with PET-MAD, 6 runs (99 atoms): 1,815 to 1,906 s each on 4 vCPUs (AMD EPYC).", "r²SCAN relaxation of the glass in the DFT code, 6 runs (99 atoms): 139 to 745 s each on 16 vCPUs (AMD EPYC, Intel Xeon).", "levels of the glass in the DFT code, once with HSE06 and twice with dielectric-dependent PBE0, 6 runs (99 atoms): 243 to 497 s each on 16 vCPUs (AMD EPYC, Intel Xeon).", "melt and quench of the insulator on the channel with PET-MAD, 10 runs (266 atoms): 918 to 1,415 s each on 16 vCPUs (AMD EPYC).", "r²SCAN relaxation of the stack in the DFT code, 10 runs (362 atoms): 272 to 415 s each on 16 vCPUs (AMD EPYC)."]}